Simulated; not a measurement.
{"formula": "TlAg2AsCl6", "space_group": "R3", "property": "orbital make-up of the electronic states", "method": {"name": "r²SCAN+rVV10, with Löwdin's projections of the states", "program": "our DFT code", "known_error": "In our tests on 61 crystals, our DFT code and VASP agreed within 0.05 eV on a centre and 1 point on a share nine times in ten, but another choice of orbitals often changes a share by 10 to 60% of itself, and typically moves a centre by 0.1 eV, or by 0.3 for an early metal's d and 0.7 for a metal's p."}, "notes": ["Our DFT code projects the states on free atoms' orbitals, made orthogonal by Löwdin's method, and our own script averages over energy, so counts and shares are approximate.", "A shell's centre is the mean energy of the middle 80% of its filled states, over all its element's atoms, and its marks are the means around their 10% and 90% points. Its count includes its share of the bonds, so a formally empty shell has one too.", "Energies are from the valence-band top, and states are counted down to −12 eV, or −17 for Tl 6s, Tl 6p, As 4s, As 4p and Cl 3p. A shell may have gaps between its marks, so its centre is a mean and needn't be a level. Weight in a distant band can pull a mark far out, and the centre too.", "The shares of the highest filled and the lowest empty state are means over any states that are degenerate with them. Those within 0.3 eV can differ, since a flatter band nearby can outweigh that state.", "The rest of the states lies in shells that aren't named, such as most elements' outer s, or in no orbital, as between the atoms. Most metals' empty p shells aren't projected on, so their neighbours' counts and shares take in part of that weight.", "These states are calculated without spin–orbit coupling, which would split Tl 6p.", "The remaining notes are on the crystal's structure and ground state.", "r²SCAN+rVV10 puts Cu's and Ag's filled d levels too high, so such a compound's gap is typically 1 to 2 eV too narrow, and can close."], "structure": {"cell": {"a": 6.896, "c": 18.81}, "sites": [["Tl", "3a", 0, 0, 0], ["Ag", "3a", 0, 0, 0.1803], ["Ag", "3a", 0, 0, 0.7216], ["As", "3a", 0, 0, 0.528], ["Cl", "9b", 0.0059, 0.3159, 0.449], ["Cl", "9b", 0.0956, 0.7401, 0.2717]], "relaxed_in": "r²SCAN+rVV10", "starting_structure": "a calculated one from the Alexandria database"}, "values": {"filled_shells": {"Tl 6s": {"electrons_per_atom": 2.0, "centre_eV": -3.67, "lower_mark_eV": -5.5, "upper_mark_eV": -1.0}, "Tl 6p": {"electrons_per_atom": 0.8, "centre_eV": null, "lower_mark_eV": null, "upper_mark_eV": -1.8}, "Ag 4d": {"electrons_per_atom": 9.9, "centre_eV": -1.91, "lower_mark_eV": -3.5, "upper_mark_eV": -0.5}, "As 4s": {"electrons_per_atom": 2.0, "centre_eV": -9.75, "lower_mark_eV": -15.6, "upper_mark_eV": -1.1}, "As 4p": {"electrons_per_atom": 2.2, "centre_eV": null, "lower_mark_eV": null, "upper_mark_eV": -2.9}, "Cl 3p": {"electrons_per_atom": 5.4, "centre_eV": -2.85, "lower_mark_eV": -4.9, "upper_mark_eV": -0.8}}, "shares_within_0.3_eV_of_the_valence_band_top_percent": {"Cl 3p": 50, "Ag 4d": 48, "As 4s": 1, "the rest": 1}, "shares_within_0.3_eV_of_the_conduction_band_bottom_percent": {"As 4p": 47, "Cl 3p": 21, "Tl 6p": 13, "Ag 4d": 1, "the rest": 18}, "shares_of_the_highest_filled_state_percent": {"Cl 3p": 51, "Ag 4d": 47, "Tl 6s": 1, "the rest": 1}, "shares_of_the_lowest_empty_state_percent": {"As 4p": 37, "Cl 3p": 17, "Tl 6p": 9, "As 4s": 2, "the rest": 34}}, "ground_state": {"method": "r²SCAN+rVV10", "program": "our DFT code", "energy_above_hull_meV_per_atom": 69, "magnetic_order": "none"}, "notes_on_the_results": {"notes": ["Part of Tl 6p lies far down, among the s bands, which pull its lower mark down to −15.5 eV, and can pull its centre too, which comes out at −5.69 eV, so neither is given as a value.", "Part of As 4p lies far down, among the s bands, which pull its lower mark down to −15.1 eV, and can pull its centre too, which comes out at −5.83 eV, so neither is given as a value.", "The remaining notes are on the crystal's structure and ground state.", "The crystal's relaxation began in space group P1 with 10 atoms in the primitive cell, and ended within 0.03 Å of the higher symmetry of space group R3."]}, "run_times": {"this_property": ["Our DFT code, r²SCAN+rVV10 single point with density of states (10 atoms, 100 k-points, 900-point k-mesh for the density of states): 90 s on 16 vCPUs (Intel Xeon)."]}}